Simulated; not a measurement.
{"formula": "Co8Ga", "space_group": "I4/mmm", "property": "electric field gradients and quadrupole couplings", "method": {"name": "r²SCAN", "program": "dft", "known_error": "In our tests on 74 crystals, none a known magnet or with a U, 83 quadrupole couplings lay typically 10% from the measured ones, but small ones can be far off, and in four salts with nearly degenerate d orbitals Fe's Mössbauer splittings were mostly 1.6 to 3 times too large."}, "notes": ["The gradients are for atoms at rest. Vzz is the tensor's principal value of largest size. A coupling is the size of eQVzz/h, for the isotope's tabulated quadrupole moment Q (Stone, IAEA, INDC(NDS)-0833, 2021). A site's number counts its element's sites in the structure's order.", "The gradients are those of the magnetic state, whose order, uneven filling of the orbitals or slight distortion can give a site a gradient or an asymmetry that the structure's symmetry forbids. Where it makes a site's atoms differ, the largest is given. An NQR line leaves out the hyperfine field of that order, which would split it.", "The remaining notes are on the crystal's structure and ground state.", "r²SCAN puts the magnetic metals Cr, Fe and Co too low in energy beside many of their compounds, so one that has been made can seem unstable, most of all where that element is among its competing phases.", "r²SCAN can give a metal moments that are too large, or that the real one lacks, and can choose the wrong order."], "caution": "Some of these results are doubtful; see the notes after them.", "structure": {"cell": {"a": 7.51, "c": 3.543}, "sites": [["Co", "8h", 0.3279, 0.3279, 0], ["Co", "8i", 0.3391, 0, 0], ["Ga", "2a", 0, 0, 0]], "relaxed_in": "r²SCAN", "starting_structure": "a calculated one from the Alexandria database"}, "values": {"sites": {"Co1": {"Vzz_1e21_V_per_m2": 0.85, "asymmetry": 0.08, "isotope": "59Co", "quadrupole_coupling_size_MHz": 8.66, "highest_NQR_line_MHz": 1.86}, "Co2": {"Vzz_1e21_V_per_m2": -1.74, "asymmetry": 0.81, "isotope": "59Co", "quadrupole_coupling_size_MHz": 17.6, "highest_NQR_line_MHz": 3.51}, "Ga": {"Vzz_1e21_V_per_m2": -0.28, "asymmetry": 0.0, "Vzz_axis": "along c", "isotope": "69Ga", "quadrupole_coupling_size_MHz": 1.17, "highest_NQR_line_MHz": 0.585}}}, "ground_state": {"method": "r²SCAN", "program": "dft", "energy_above_hull_meV_per_atom": 23, "magnetic_order": "ferromagnetic"}, "notes_on_the_results": {"notes": ["By Löwdin's projections, Ga's p orbital along the axis of Vzz holds 0.96 electrons, and the two across it 1.00 each on average. These counts move charge from anions to cations, so they compare only between sites with like neighbours, and to about 0.03 electron. In our tests an imbalance of under 0.2 electron followed the gradient poorly.", "At Co1 and Co2, a coarser mesh of k-points may change the gradient by up to a quarter, or by 0.04 × 10²¹ V/m² where it is small.", "Where the asymmetry is near 1, Vzz's sign and axis say little."]}, "run_times": {"this_property": ["r²SCAN single point with electric field gradients, 2 runs (9 atoms, spin-polarised): 53 s (2,187 k-points) and 84 s (3,993 k-points) on 16 vCPUs (AMD EPYC).", "r²SCAN single point (9 atoms, 1,029 k-points, spin-polarised): 1.9 min on 4 vCPUs (AMD EPYC).", "Together these used 44 vCPU-minutes."]}}